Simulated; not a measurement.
{"material": "amorphous Ca₀.₇Si₀.₃O₀.₉₅N₀.₂₄ on GaN", "family": "amorphous insulators on GaN and silicon carbide", "design": {"channel": "GaN", "host": "Ca", "guest": "Si", "share": 0.3, "nitrogen": 0.2}, "what": "one cell of amorphous Ca₀.₇Si₀.₃O₀.₉₅N₀.₂₄", "formula": "Ca37N12O51Si16", "method": "Quenched from the melt with the learned potential PET-MAD, which also gave the vibrations, and relaxed with its cell in r²SCAN (our DFT code). The gap with vibrations is from one snapshot, so its difference from the gap at rest is noisy. A gap is at Γ. It passes over one filled level for every 20 anions, and up to as many empty ones that are spread over fewer than ten atoms. The optical permittivity is from r²SCAN in VASP.", "check_against_measurements": {"summary": "Barriers for holes were compared with 18 photoemission values from three groups, mostly of simple oxides on GaN. A change of insulator within one group's values was 0.63 eV off, against 1.03 eV for predicting no change, but among the metal oxides alone it was hardly better than predicting no change. Barriers for electrons failed the same check (1.6 eV off, no better than no change), and oxynitrides, the interface's own dipole and the other properties are unchecked.", "properties": {"barrier for holes": {"bar": "missed, with an error in a change of 0.63 eV, where 0.5 was allowed and predicting no change gives 1.03", "least_change_taken_as_resolved": "0.65 eV"}}, "failed": {"barrier for electrons": "an error in a change of 1.63 eV, against a bar of 0.50 and 1.60 for predicting no change"}}, "known_limit": "Against 12 measured cases on GaN and SiC, ten of this method's conduction edges were within about 0.8 eV, as often high as low. MgO's was about 3 eV too low, and that of an oxide of Al and Ti 1.5 eV too high. So a change in the barrier for electrons between insulators was no better than predicting none.", "caveats": ["By our own rule, a cell is partly crystallised if its cations' strongest Bragg peak is over half a perfect crystal's. Glassy ones have 0.15 to 0.4 of it, and some lie between.", "The hybrid's gaps of these glasses can miss those of real films by about 2 eV either way. Silica's is 9.9 eV against a measured 8.9 (Afanas'ev and Stesmans, 2000), and MgO's barriers on GaN are 2.3 eV for holes and 0.1 for electrons, against a measured 1.2 and 2.8 (Supardan and colleagues, 2019)."], "quench_ps": 14.1, "partly_crystallised": false, "gap_ev": {"r2scan": 2.938, "hse06": 3.775, "dielectric_dependent_pbe0": 5.073, "dielectric_dependent_pbe0_with_vibrations": 4.991}, "cations": {"Ca": {"anions_around": 5.514, "median_bond_angstrom": 2.4}, "Si": {"anions_around": 4.0, "median_bond_angstrom": 1.661}}, "largest_force_left_ev_angstrom": 0.029, "structure_from_learned_potential": {"lattice_angstrom": [[11.975, 0.0, 0.0], [0.0, 11.975, 0.0], [0.0, 0.0, 11.975]], "sites_fractional": [["O", 0.7591, 0.1821, 0.7579], ["N", 0.0173, 0.1318, 0.9094], ["Si", 0.8704, 0.6443, 0.4956], ["Si", 0.2292, 0.6585, 0.1039], ["Ca", 0.0365, 0.8045, 0.1692], ["O", 0.4127, 0.0443, 0.4502], ["O", 0.1552, 0.9923, 0.1178], ["Ca", 0.6348, 0.097, 0.9047], ["Ca", 0.5654, 0.4504, 0.8097], ["Ca", 0.8153, 0.2347, 0.0759], ["O", 0.5116, 0.4786, 0.612], ["Ca", 0.7028, 0.9824, 0.1647], ["Ca", 0.3625, 0.0194, 0.8298], ["O", 0.9751, 0.6275, 0.5841], ["Ca", 0.8607, 0.015, 0.8042], ["O", 0.0977, 0.6004, 0.7975], ["Ca", 0.1029, 0.5307, 0.3089], ["Ca", 0.9828, 0.4881, 0.0552], ["Ca", 0.6151, 0.8087, 0.9094], ["Ca", 0.0527, 0.8016, 0.4734], ["O", 0.0831, 0.3491, 0.9524], ["O", 0.4994, 0.0402, 0.6636], ["O", 0.4593, 0.1206, 0.9851], ["O", 0.3603, 0.6361, 0.6603], ["Ca", 0.7514, 0.2291, 0.3487], ["Ca", 0.162, 0.5995, 0.6183], ["O", 0.8806, 0.3174, 0.8934], ["N", 0.7596, 0.5741, 0.2075], ["O", 0.3119, 0.3108, 0.1134], ["O", 0.2097, 0.1824, 0.2651], ["O", 0.8594, 0.7704, 0.805], ["Ca", 0.6787, 0.1096, 0.5862], ["O", 0.8762, 0.6009, 0.9437], ["Si", 0.3813, 0.4993, 0.6638], ["Si", 0.8648, 0.7394, 0.941], ["N", 0.288, 0.9924, 0.6377], ["Ca", 0.389, 0.495, 0.1934], ["Ca", 0.9757, 0.1358, 0.5962], ["N", 0.5361, 0.5711, 0.3335], ["O", 0.0928, 0.9887, 0.5051], ["O", 0.9115, 0.177, 0.43], ["N", 0.3107, 0.589, 0.0184], ["O", 0.8363, 0.0042, 0.6108], ["O", 0.9731, 0.175, 0.148], ["Si", 0.1193, 0.0667, 0.8375], ["Ca", 0.553, 0.9106, 0.4143], ["Si", 0.5477, 0.9078, 0.6975], ["O", 0.0443, 0.2869, 0.7354], ["O", 0.2881, 0.4419, 0.5813], ["O", 0.7551, 0.764, 0.0155], ["N", 0.8597, 0.7795, 0.4559], ["Si", 0.4564, 0.0121, 0.0687], ["Ca", 0.5148, 0.2766, 0.0982], ["Ca", 0.0264, 0.2507, 0.3027], ["Si", 0.2901, 0.2903, 0.247], ["O", 0.7565, 0.6, 0.56], ["Si", 0.7626, 0.3024, 0.8203], ["N", 0.0641, 0.0043, 0.7258], ["Si", 0.255, 0.7406, 0.3446], ["O", 0.4563, 0.8549, 0.7869], ["O", 0.6622, 0.3046, 0.9149], ["Ca", 0.5306, 0.1425, 0.3311], ["Ca", 0.262, 0.0069, 0.3127], ["O", 0.1752, 0.9481, 0.9025], ["Ca", 0.9095, 0.5615, 0.7536], ["O", 0.7503, 0.4089, 0.7374], ["O", 0.6837, 0.0447, 0.3976], ["O", 0.3533, 0.9333, 0.0175], ["N", 0.5708, 0.8272, 0.5875], ["O", 0.5672, 0.9437, 0.0336], ["O", 0.7883, 0.0595, 0.9913], ["O", 0.4175, 0.2861, 0.2971], ["Si", 0.2194, 0.9173, 0.0291], ["O", 0.3687, 0.8015, 0.3947], ["Ca", 0.4348, 0.3462, 0.4793], ["Ca", 0.3991, 0.6551, 0.8603], ["Ca", 0.0739, 0.788, 0.8167], ["Ca", 0.5677, 0.6403, 0.5156], ["N", 0.2907, 0.667, 0.2313], ["O", 0.1958, 0.7867, 0.0488], ["Ca", 0.1492, 0.197, 0.0664], ["Ca", 0.7739, 0.8265, 0.6289], ["O", 0.6092, 0.2561, 0.4882], ["Ca", 0.9523, 0.0127, 0.0685], ["O", 0.5794, 0.4498, 0.1469], ["Ca", 0.2497, 0.2935, 0.7101], ["O", 0.1623, 0.8387, 0.314], ["O", 0.4329, 0.0325, 0.1993], ["O", 0.9703, 0.814, 0.9848], ["Ca", 0.2122, 0.4811, 0.9021], ["Si", 0.6402, 0.503, 0.2654], ["O", 0.6592, 0.181, 0.1811], ["Ca", 0.3507, 0.8065, 0.5906], ["O", 0.2302, 0.3996, 0.3002], ["N", 0.3696, 0.4478, 0.7938], ["Si", 0.3844, 0.0756, 0.5795], ["O", 0.658, 0.9423, 0.774], ["O", 0.5757, 0.6206, 0.8916], ["Si", 0.8425, 0.4851, 0.2872], ["O", 0.3672, 0.2075, 0.5957], ["Ca", 0.6958, 0.5719, 0.0289], ["O", 0.6218, 0.8385, 0.2628], ["Si", 0.1521, 0.9561, 0.6245], ["O", 0.1555, 0.8154, 0.6363], ["Ca", 0.7813, 0.7544, 0.2722], ["Ca", 0.4814, 0.73, 0.2385], ["Ca", 0.8636, 0.9836, 0.4105], ["O", 0.91, 0.5652, 0.3866], ["O", 0.1874, 0.6648, 0.4371], ["O", 0.2288, 0.1477, 0.8364], ["Si", 0.0116, 0.2692, 0.8662], ["O", 0.0973, 0.6177, 0.1316], ["N", 0.729, 0.4189, 0.3478], ["N", 0.9488, 0.4158, 0.2276], ["O", 0.885, 0.9096, 0.2204], ["Ca", 0.6964, 0.4131, 0.5434]]}, "structure_after_r2scan": {"lattice_angstrom": [[11.885, -0.207, -0.005], [-0.207, 12.134, 0.096], [-0.005, 0.096, 11.824]], "sites_fractional": [["O", 0.7563, 0.1836, 0.7566], ["N", 0.0161, 0.1271, 0.9058], ["Si", 0.8679, 0.6457, 0.4947], ["Si", 0.2306, 0.6593, 0.1041], ["Ca", 0.028, 0.7985, 0.1713], ["O", 0.4149, 0.0529, 0.4546], ["O", 0.1474, 0.9876, 0.1205], ["Ca", 0.6342, 0.0951, 0.9028], ["Ca", 0.5675, 0.4531, 0.8075], ["Ca", 0.8175, 0.2335, 0.0726], ["O", 0.5114, 0.477, 0.6095], ["Ca", 0.699, 0.9921, 0.1731], ["Ca", 0.3631, 0.0154, 0.8341], ["O", 0.973, 0.6313, 0.5855], ["Ca", 0.8602, 0.0159, 0.8023], ["O", 0.0981, 0.5956, 0.8019], ["Ca", 0.1041, 0.5296, 0.3056], ["Ca", 0.9775, 0.4806, 0.0505], ["Ca", 0.6104, 0.8107, 0.9173], ["Ca", 0.0522, 0.7984, 0.4774], ["O", 0.0896, 0.3422, 0.9477], ["O", 0.5061, 0.0399, 0.6691], ["O", 0.4613, 0.1216, 0.9889], ["O", 0.3634, 0.632, 0.6504], ["Ca", 0.76, 0.2395, 0.3449], ["Ca", 0.1585, 0.5901, 0.6209], ["O", 0.8846, 0.3137, 0.8905], ["N", 0.7644, 0.5777, 0.2044], ["O", 0.3168, 0.3134, 0.1099], ["O", 0.2135, 0.1774, 0.2613], ["O", 0.8631, 0.7663, 0.8019], ["Ca", 0.6837, 0.1094, 0.5813], ["O", 0.8736, 0.6008, 0.9443], ["Si", 0.3808, 0.4976, 0.6613], ["Si", 0.8634, 0.7373, 0.9402], ["N", 0.2937, 0.9879, 0.6437], ["Ca", 0.3921, 0.4974, 0.1965], ["Ca", 0.986, 0.1339, 0.5909], ["N", 0.5384, 0.584, 0.3235], ["O", 0.1058, 0.9857, 0.4996], ["O", 0.9169, 0.1771, 0.4256], ["N", 0.3241, 0.603, 0.0214], ["O", 0.8386, 0.005, 0.6072], ["O", 0.9769, 0.177, 0.1442], ["Si", 0.1192, 0.0627, 0.8377], ["Ca", 0.5452, 0.9176, 0.4092], ["Si", 0.5497, 0.9074, 0.699], ["O", 0.0477, 0.2786, 0.7302], ["O", 0.2871, 0.435, 0.581], ["O", 0.7531, 0.7601, 0.0143], ["N", 0.8576, 0.779, 0.4535], ["Si", 0.4557, 0.0142, 0.0745], ["Ca", 0.5208, 0.2825, 0.0876], ["Ca", 0.034, 0.2555, 0.2976], ["Si", 0.2899, 0.29, 0.2444], ["O", 0.753, 0.5997, 0.5612], ["Si", 0.7634, 0.3018, 0.8187], ["N", 0.066, 0.0039, 0.7221], ["Si", 0.2507, 0.7389, 0.3471], ["O", 0.4556, 0.8521, 0.7889], ["O", 0.6639, 0.3038, 0.9161], ["Ca", 0.5324, 0.1537, 0.3308], ["Ca", 0.2541, 0.0053, 0.3239], ["O", 0.1714, 0.9443, 0.9038], ["Ca", 0.9006, 0.566, 0.753], ["O", 0.7535, 0.4097, 0.7371], ["O", 0.6851, 0.0502, 0.3877], ["O", 0.3484, 0.9378, 0.0243], ["N", 0.569, 0.8318, 0.5853], ["O", 0.5636, 0.9455, 0.0375], ["O", 0.7858, 0.0615, 0.9942], ["O", 0.4145, 0.294, 0.3027], ["Si", 0.2136, 0.9158, 0.0334], ["O", 0.3653, 0.8056, 0.3928], ["Ca", 0.4338, 0.3374, 0.488], ["Ca", 0.4038, 0.6554, 0.8507], ["Ca", 0.0748, 0.7821, 0.8188], ["Ca", 0.5638, 0.6438, 0.5109], ["N", 0.2825, 0.6608, 0.2379], ["O", 0.1925, 0.786, 0.0558], ["Ca", 0.1556, 0.1917, 0.0614], ["Ca", 0.7733, 0.8262, 0.6285], ["O", 0.6104, 0.2549, 0.4898], ["Ca", 0.9503, 0.0129, 0.0709], ["O", 0.5784, 0.4533, 0.1453], ["Ca", 0.2517, 0.2922, 0.7211], ["O", 0.1576, 0.832, 0.3135], ["O", 0.4363, 0.0312, 0.2075], ["O", 0.9696, 0.8125, 0.9862], ["Ca", 0.216, 0.4851, 0.9136], ["Si", 0.6403, 0.5098, 0.2631], ["O", 0.6599, 0.1902, 0.1792], ["Ca", 0.3498, 0.8054, 0.5917], ["O", 0.2172, 0.3907, 0.2922], ["N", 0.3694, 0.4525, 0.7959], ["Si", 0.3895, 0.0758, 0.587], ["O", 0.6621, 0.938, 0.7772], ["O", 0.5808, 0.6216, 0.8821], ["Si", 0.8406, 0.4885, 0.2878], ["O", 0.3707, 0.2041, 0.6108], ["Ca", 0.694, 0.572, 0.0266], ["O", 0.616, 0.8427, 0.2627], ["Si", 0.1565, 0.9543, 0.6257], ["O", 0.1555, 0.8154, 0.6404], ["Ca", 0.771, 0.7565, 0.2702], ["Ca", 0.4731, 0.7376, 0.228], ["Ca", 0.8641, 0.9855, 0.4058], ["O", 0.9107, 0.5666, 0.3882], ["O", 0.1855, 0.6641, 0.4449], ["O", 0.2323, 0.1426, 0.8444], ["Si", 0.0139, 0.2631, 0.8629], ["O", 0.0999, 0.6054, 0.1199], ["N", 0.7224, 0.4249, 0.3492], ["N", 0.9413, 0.4132, 0.23], ["O", 0.881, 0.9105, 0.2205], ["Ca", 0.6932, 0.4151, 0.5442]]}, "run_times": ["r²SCAN and HSE06 on the channel's crystal in our DFT code (4 atoms): 11 s on 16 vCPUs (Intel Xeon).", "melt, quench and vibrations of the glass with PET-MAD, 6 runs (116 atoms): 1,782 to 2,125 s each on 4 vCPUs (AMD EPYC).", "r²SCAN relaxation of the glass in our DFT code, 6 runs (116 atoms): 128 to 1,029 s each on 16 vCPUs (AMD EPYC, Intel Xeon).", "levels of the glass in our DFT code, once with HSE06 and twice with dielectric-dependent PBE0, 6 runs (116 atoms): 261 to 667 s each on 16 vCPUs (AMD EPYC, Intel Xeon).", "melt and quench of the insulator on the channel with PET-MAD, 10 runs (300 atoms): 845 to 1,968 s each on 16 vCPUs (AMD EPYC, Intel Xeon).", "r²SCAN relaxation of the stack in our DFT code, 10 runs (390 atoms): 412 to 1,618 s each on 16 vCPUs (AMD EPYC, Intel Xeon)."]}